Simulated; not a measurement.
{"formula": "In2PaI4Cl2", "space_group": "C2/m", "property": "relaxed structure and formation energy", "method": {"name": "r²SCAN+rVV10", "program": "dft", "known_error": "On compounds of Pa to Cm in our tests, with or without rVV10, it missed over 50 measured formation enthalpies by 0.07 to 0.08 eV per atom and 147 volumes by 2.2% on average. Its competing phases and elements may have used any of our builds. Put on one zero, their energies agreed within 0.13 meV per atom in nine of ten, but about one magnetic run in fifty ended in another state."}, "notes": ["The values with spin–orbit coupling rest on a further run, with no atom moved and the spins started along c. All the others leave it out. With Pa to Cm we haven't tested the coupling's effect on the formation energy against measurement, and it can differ much between functionals and between programs.", "The hull is built from a list of measured and predicted phases of these elements, in the same method. Most of those were relaxed by a learned potential and then loosely by DFT, which in a few left the potential's cell as it was.", "In our tests the cohesive energies of Th to Cm missed by up to 1 eV per atom.", "Our list of phases has no other structure of this formula, so none was compared.", "Few compounds of Pa have been made, so a missing competing phase is likelier than usual.", "A partly filled 5f shell has several states in r²SCAN, and a calculation can end in one that is up to 0.1 eV per atom above the lowest, with another gap and another ranking of the magnetic orders.", "The moments on protactinium are the spins alone, without the orbital moment, which opposes the spin and is usually as large or larger. The real moments on protactinium, and their order, may be quite different, or they may vanish.", "Protactinium has no stable isotope, so this crystal is radioactive.", "With spin–orbit coupling a gap in r²SCAN+rVV10 is usually too narrow, so it needn't be nearer the real one than the gap without.", "r²SCAN+rVV10 can choose the wrong magnetic order, or give one to a crystal that really has none."], "caution": "Some of these results are doubtful; see the notes after them.", "structure": {"cell": {"a": 13.04, "b": 8.263, "c": 6.429, "beta": 98.6}, "sites": [["In", "4i", 0.3121, 0, 0.7573], ["Pa", "2a", 0, 0, 0], ["I", "8j", 0.1117, 0.2598, 0.7823], ["Cl", "4i", 0.1527, 0, 0.3067]], "relaxed_in": "r²SCAN+rVV10", "before_relaxation": {"source": "a calculated one from the Alexandria database", "space_group": "C2/m", "cell": {"a": 14.16, "b": 8.509, "c": 7.246, "beta": 108.54}, "sites": [["In", "4i", 0.2745, 0, 0.7895], ["Pa", "2a", 0, 0, 0], ["I", "8j", 0.0951, 0.2517, 0.8112], ["Cl", "4i", 0.1592, 0, 0.3034]]}}, "values": {"formation_energy_eV_per_atom": -1.146, "energy_above_hull_meV_per_atom": 48, "cohesive_energy_eV_per_atom": 3.43, "band_gap_eV": 1.03, "gap_is_direct": false, "least_direct_gap_eV": 1.05, "density_g_per_cm3": 5.04, "volume_Å3_per_atom": 38.05, "magnetic_order": "ferromagnetic", "kind_of_order_is_decided_in_this_method": false, "net_moment_μB_per_formula_unit": 1.0, "formation_energy_with_spin_orbit_eV_per_atom": -1.134, "band_gap_with_spin_orbit_eV": 0.86, "dimensions_of_bonding": 3, "is_polar": false, "nearest_neighbours_Å": {"Pa–Cl": 2.58, "Pa–I": 3.05, "In–Cl": 3.3}, "neighbours": {"In": "1 Cl at 3.30 Å and 4 I (2 at 3.40 and 2 at 3.58 Å) [4 more I at 4.24 to 4.36 Å]", "Pa": "2 Cl at 2.58 Å (180° apart) and 4 I at 3.05 Å [PaCl₂I₄ octahedron]", "I": "1 Pa at 3.05 Å and 2 In at 3.40 and 3.58 Å", "Cl": "1 Pa at 2.58 Å and 1 In at 3.30 Å"}, "lowest_mixture_of_other_formulas": [{"formula": "In2PaI6", "space_group": "P2_1/c", "share_of_atoms": 0.5, "formation_energy_eV_per_atom": -0.881, "structure_is_from": "OQMD"}, {"formula": "PaCl4", "space_group": "I4_1/amd", "share_of_atoms": 0.278, "formation_energy_eV_per_atom": -2.295, "structure_is_from": "the Materials Project"}, {"formula": "InI", "space_group": "Cmcm", "share_of_atoms": 0.222, "formation_energy_eV_per_atom": -0.522, "structure_is_from": "the Materials Project"}], "energy_above_that_mixture_meV_per_atom": 48}, "notes_on_the_results": {"notes": ["DFT reaches this structure both by itself and after a learned potential has taken the relaxation's first steps. No distortion of lower symmetry was looked for, except any that an order of spins or orbitals brings, so the crystal may be unstable against one.", "Another state ties with parallel spins, which are shown by convention.", "The lowest orders that were compared lie within 1 meV per magnetic atom of each other, so in this method the crystal would order only below about 10 K, if at all, unless other pairs of spins couple more strongly.", "The crystal's relaxation moved far from the starting structure.", "Through its 4 I and 1 Cl, In shares edges with 2 In and 1 Pa, and corners with 3 Pa. Through its 4 I and 2 Cl, Pa shares edges with 2 In, and corners with 6 In.", "The formation energy is relative to fcc In, tetragonal Pa, solid I₂ and Cl₂ molecules.", "The magnetic order is undecided, since the lowest states are too close to rank with confidence.", "The gap depends on the order: in r²SCAN+rVV10 and on the same k-points, another state, with opposed spins and no net moment, has a gap that is 0.06 eV wider.", "The band gap is indirect, from Γ to the zone-boundary point k = (1, 0, 0). Both edges of the gap belong to the majority spin. The least direct gap within one spin lies at the zone-boundary point k = (1, 0, 0). r²SCAN puts the filled 5f levels of protactinium too high and the empty ones too low, so the real gap may be much wider than r²SCAN's, as it was by 1.5 to 2 eV in our tests of three dioxides. Here k is in the reciprocal axes of the conventional cell."]}, "run_times": {"relaxation_and_ground_state": ["The learned potential PET-MAD, first guess at the structure, which DFT may not use (9 atoms): 10 s on 4 vCPUs (AMD EPYC).", "r²SCAN+rVV10 single point, 9 runs: from 12 s (9 atoms, 24 k-points, light settings) to 41 s (9 atoms, 30 k-points, spin-polarised) on 4 vCPUs (Intel Xeon), summing to 3.9 min.", "r²SCAN+rVV10 single point, 8 runs (spin-polarised, light settings): from 8 s (18 atoms, 15 k-points) to 20 s (18 atoms, 24 k-points) on 16 vCPUs, summing to 1.9 min.", "r²SCAN+rVV10 relaxation, 6 runs (spin-polarised): from 11 s (9 atoms, 24 k-points, 2 steps) to 46 s (9 atoms, 30 k-points, 10 steps) on 16 vCPUs (Intel Xeon), summing to 2.9 min.", "r²SCAN+rVV10 single point with band energies, 2 runs (9 atoms, 144 k-points, spin-polarised): 34 s (bands at 10 k-points) and 41 s (bands at 75 k-points) on 16 vCPUs (Intel Xeon).", "r²SCAN+rVV10 single point with band energies (9 atoms, 24 k-points, bands at 15 k-points, spin-polarised): 30 s on 4 vCPUs (Intel Xeon).", "r²SCAN+rVV10+SOC single point with band energies, 2 runs (9 atoms, 24 k-points): 21 s (with a search for the band edges over many further k-points) and 28 s (bands at 15 k-points) on 16 vCPUs (Intel Xeon).", "Together these used 2.1 vCPU-hours."]}}